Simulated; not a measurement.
{"formula": "Cs2Co3F8", "space_group": "C2/m", "property": "Bader charges", "method": {"name": "r²SCAN+U (U = 2.3 eV on Co), with Bader's analysis of the density", "program": "our DFT code", "known_error": "In our tests on over 100 crystals, our DFT code's and VASP's mean charges of an element differed by 0.01 e in the median, and by about 0.3 e at most, in perchlorates, where our DFT code's match a calculation with all the electrons."}, "notes": ["A Bader charge is not an oxidation state: in a salt it's usually smaller, and in an alloy it also counts how the atoms share the space.", "Our own script averages the atoms' charges, and gives any maximum of the density on a bond between two like atoms of a non-metal or metalloid to those atoms.", "The remaining notes are on the crystal's structure and ground state.", "In our tests on five chlorides and bromides, the gap in r²SCAN with a U was up to 1.5 eV too narrow. We have tested no fluoride, whose gap may be several eV too narrow.", "r²SCAN+U can choose the wrong magnetic order, or give one to a crystal that really has none."], "caution": "The crystal's structure or ground state is in some doubt; see the notes after the results.", "structure": {"cell": {"a": 13.778, "b": 6.407, "c": 5.502, "beta": 107.98}, "sites": [["Cs", "4i", 0.2757, 0, 0.8171], ["Co", "2a", 0, 0, 0], ["Co", "4h", 0, 0.254, 0.5], ["F", "4i", 0.0812, 0, 0.4], ["F", "4i", 0.4074, 0, 0.5128], ["F", "8j", 0.0786, 0.2179, 0.8746]], "relaxed_in": "r²SCAN+U (U = 2.3 eV on Co)", "starting_structure": "a calculated one from the Alexandria database"}, "values": {"mean_charges_e": {"Cs": 0.93, "Co": 1.53, "F": -0.81}, "mean_basin_volumes_Å3": {"Cs": 36.5, "Co": 9.7, "F": 15.3}}, "ground_state": {"method": "r²SCAN+U", "program": "our DFT code", "energy_above_hull_meV_per_atom": 44, "magnetic_order": "ferromagnetic", "kind_of_order_is_decided_in_this_method": false}, "notes_on_the_results": {"notes": ["The basins leave out 3% of the cell, where the density is under 0.001 electrons per bohr³.", "The remaining notes are on the crystal's structure and ground state.", "The magnetic order is undecided, since the lowest states are too close to rank with confidence."]}, "run_times": {"this_property": ["Our DFT code, r²SCAN+U single point with Bader charges (13 atoms, 216 k-points, spin-polarised): 35 s on 16 vCPUs (Intel Xeon)."]}}